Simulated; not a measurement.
{"formula": "V2O5", "space_group": "P2_1/m", "property": "point defect", "of": {"defect": "Fe on V's site", "site": ["V", "2e", 0.1953, 0.25, 0.4002]}, "method": {"name": "r²SCAN+rVV10 supercell at one k-point, searched from several starting structures in PBEsol, corrected for its size, and set against HSE06's band edges", "program": "VASP 6.6.1, with our DFT code for the band edges and the permittivity, and pydefect 0.10.1 for the correction", "known_error": "Twenty-nine levels of Ti to Cu, nearly all in tetrahedral semiconductors, were 0.2 eV from measured ones on average, but both in gaps of over 3.5 eV were 0.8 too high; formation energies were 0.5 eV off for Schottky and Frenkel pairs, nearly all in halides, and a like calculation of neutral oxygen vacancies was 0.8 eV off."}, "notes": ["Charges from +3 to −4 were calculated, in a supercell of 84 atoms whose images lie 10.0 Å apart. There, at one mean-value k-point, away from Γ, VASP relaxed 36 defect structures with PBEsol, and then, with r²SCAN+rVV10, the best at each charge that the defect held. A relaxation stops, often at its first step in the second functional, once it is predicted to gain under 4 meV more in the first or 8 meV in the second, and that gain is counted. One that runs out of steps may have up to 50 meV left. The size correction (after Kumagai and Oba) uses a static permittivity of 6 to 48 by axis. Of two sites it is on the one that is lowest at a charge of −3, by 0.66 eV in PBEsol. Its other charges were started only there, and on another site its levels may differ.", "The remaining notes are on the crystal's structure and ground state.", "The measured crystal that matches it was made under high pressure, and may be only metastable at normal pressure.", "A real form can lie above another if it is made at high pressure or temperature. DFT can also misrank two forms, as r²SCAN puts rutile above anatase, and hcp Co above bcc.", "The gap in r²SCAN+rVV10 is typically 20 to 30% too narrow, by our tests."], "caution": "Some of these results are doubtful; see the notes after them.", "structure": {"cell": {"a": 6.261, "b": 3.537, "c": 7.043, "beta": 90.46}, "sites": [["V", "2e", 0.1953, 0.25, 0.4002], ["V", "2e", 0.742, 0.25, 0.2181], ["O", "2e", 0.0369, 0.25, 0.1983], ["O", "2e", 0.261, 0.25, 0.6958], ["O", "2e", 0.4397, 0.25, 0.3242], ["O", "2e", 0.6765, 0.25, 0.0038], ["O", "2e", 0.8542, 0.25, 0.5325]], "relaxed_in": "r²SCAN+rVV10", "starting_structure": "a measured one from the Crystallography Open Database"}, "values": {"host_band_gap_eV": 2.89, "stable_charges": [1, 0, -1, -2], "further_charges_may_be_stable": true, "transition_levels": [{"charges": "+1/0", "above_valence_band_eV": 0.76, "below_conduction_band_eV": 2.14}, {"charges": "0/-1", "above_valence_band_eV": 1.8, "below_conduction_band_eV": 1.09}, {"charges": "-1/-2", "above_valence_band_eV": 2.69, "below_conduction_band_eV": 0.21}], "formation_energy_with_fermi_level_at_valence_band_top_eV": {"+1": 1.47, "0": 2.23, "-1": 4.02, "-2": 6.71, "-3": 9.88}, "formation_energy_with_fermi_level_in_mid_gap_eV": 2.23, "growth_for_these_energies": {"chemical_potentials_from_elements_at_0_K_eV": {"Fe": -2.89, "V": -6.13}, "in_equilibrium_with": ["solid V₃O₇ from the Materials Project", "solid Fe₂V₄O₁₃ from the Materials Project"]}, "unpaired_electrons": {"+1": 4, "0": 3, "-1": 4, "-2": 1}, "capture_of_a_carrier": {"charge_before": -1, "captures": "hole", "zero_phonon_line_eV": 1.8, "relaxation_energy_eV": 0.86, "mean_phonon_energy_meV": 64, "huang_rhys_factor": 13.5, "classical_barrier_to_nonradiative_capture_eV": 0.25, "emission_peak_if_radiative_eV": 0.94, "emission_width_at_300_K_eV": 0.6}}, "ground_state": {"method": "r²SCAN+rVV10", "program": "our DFT code", "energy_above_hull_meV_per_atom": 16, "magnetic_order": "none"}, "notes_on_the_results": {"notes": ["Aligned by the mean electrostatic potential, HSE06's valence-band top lies 0.61 eV below r²SCAN+rVV10's, and its conduction-band bottom 0.52 eV above r²SCAN+rVV10's, whose gap is 1.76 eV with the supercell's settings. Unless it is said below, a deep level stays put while those edges move, so its depth changes by that edge's shift.", "At a charge of −2, with one unpaired electron and 55% of the atoms' spin on one Fe, it has 6 O at 1.78 to 1.99 Å, where V had 5 O at 1.62 to 2.12 Å. At a charge of −1, with four unpaired electrons and 81% of the atoms' spin on one Fe, it has 5 O at 1.76 to 2.00 Å, where V had 5 O at 1.62 to 2.12 Å. At a charge of 0, with three unpaired electrons and 71% of the atoms' spin on one Fe, it has 6 O at 1.69 to 2.03 Å, where V had 5 O at 1.62 to 2.12 Å. At a charge of +1, with four unpaired electrons and 48% of the atoms' spin on one Fe, it has 5 O at 1.67 to 1.94 Å, where V had 5 O at 1.62 to 2.12 Å. At a charge of +3, it has 5 O at 1.61 to 1.95 Å, where V had 5 O at 1.62 to 2.12 Å.", "By these energies the crystal can't form from O₂ at 1000 K and 1 bar (−1.10 eV for O), so the growth that needs the least of that gas is taken, whether or not it is the best.", "At a charge of −1 the defect can capture a hole from the valence-band top, which frees 1.80 eV. The atoms then move, by 2.2 amu^½ Å in mass-weighted distance, and give 0.86 eV to phonons, so the emission peaks at 0.94 eV. Of that relaxation, 0.20 eV is the correction for the cell's size, mostly for the ions' polarisation beyond it. The motion and its forces are only those within the cell. By the forces that set off that motion, the phonons' mean energy is 64 meV, and so the Huang–Rhys factor is 13. That makes the band 0.55 eV wide at half its height in the cold, and 0.60 eV at 300 K. The two states' parabolas cross 0.25 eV up, which is the classical barrier to capture without light. Any error in HSE06's gap passes into these energies. Stiff modes rule the phonons' mean energy, so the Huang–Rhys factor is a lower bound. This isn't the light of a transition within Fe's own d or f shells, which wasn't calculated. The hole is taken from its band's edge, though by this method it first traps itself in this crystal, by 0.32 eV, which would lower the zero-phonon line by as much. In our tests in GaN, this method's emission peaks were 0.15 to 0.9 eV too low.", "Where Fe has a partly filled d or f shell, its levels are less sure, since r²SCAN misplaces such a shell. That near the conduction-band bottom, and at so high a charge, (−1/−2) may not lie in the gap at all, given the error of the correction for the cell's size. Not every starting structure settled in the search for a distortion that traps a hole at a charge of −3, so a lower state at a charge of −2 may have been missed.", "The charge +2 misses being stable by 0.37 eV. But its hole is taken to move with the valence-band top from r²SCAN to HSE06, which adds 0.61 eV, while those at +3 aren't, in much the same structure. So it may be stable, and its energy and levels aren't settled. Whether a charge more positive than +1 is stable isn't known, since that turns on an energy that this method can't give.", "These numbers aren't settled, and are only for information. With the Fermi level at the valence-band top, the formation energy came out at 1.16 eV at a charge of +3 and 1.68 eV at +2. Counted from the valence-band top, the runs put the level (+3/+1) at 0.16 eV.", "At a charge of −3, where it isn't stable, the last carriers may be the band's own, which only so small a cell holds near the defect. The level (−1/−2) lies inside r²SCAN's own conduction band, and would leave the gap if it moved with that edge to HSE06's. Only the nearest neighbours are listed, so longer bonds may be left out. In such a compound of V, HSE06's gap may be too wide as well as too narrow, and the levels' depths err with it. The edges' error also passes into the formation energies of charged states, and of those with a shallow or localised carrier.", "The remaining notes are on the crystal's structure and ground state.", "The crystal lies 16 meV per atom above another structure of this formula, one from our own calculations in space group P4/n."]}, "run_times": {"this_property": ["Our DFT code, r²SCAN single point, 2 runs (14 atoms): 8 s (60 k-points) and 17 s (252 k-points) on 4 vCPUs.", "Our DFT code, r²SCAN single point with band energies (14 atoms, 60 k-points, bands at 137 k-points): 7 s on 16 vCPUs (AMD EPYC).", "Our DFT code, r²SCAN single point with band energies, 4 runs (14 atoms): from 6 s (60 k-points, bands at 10 k-points) to 11 s (108 k-points, bands at 4 k-points) on 4 vCPUs, summing to 37 s.", "Our DFT code, HSE06 single point with band energies (14 atoms, 72 k-points, bands at 6 k-points): 93 s on 16 vCPUs (AMD EPYC).", "Our DFT code, r²SCAN DFPT Γ-point phonons, permittivity and Born charges with their ground state (14 atoms, 96 k-points, further k-points of its own for the field's response): 23 s on 16 vCPUs (AMD EPYC).", "pydefect, finite-size charge corrections, 40 runs: 2 to 4 s each on 4 vCPUs, summing to 1.8 min.", "Its runs, timed or not, include those on the perfect crystal, and any on an element, but not those behind its hull of competing phases."]}}